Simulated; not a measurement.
{"formula": "YPdZnGe2", "space_group": "I-4m2", "property": "optical response and colour of a metal", "method": {"name": "r²SCAN", "program": "dft", "known_error": "In our tests on 21 metals, its reflectance near 633 nm missed the measured one by 4 percentage points in the median, but by 19 to 28 in copper, TiN and AuAl₂, and in an earlier test by 38 in VN."}, "notes": ["The spectrum is that of independent particles, without local fields or spin–orbit coupling. The free electrons' damping isn't calculated, but taken as 0.1 eV. The transitions between bands are smeared by 0.1 eV, and their lifetimes, which would smooth peaks and dips, are left out.", "A reflectance is a flat surface's at normal incidence, and the colour is that of its mirror reflection in daylight. They and ε are means over polarisations. The film is free-standing and has that mean ε, and the sunlight is AM1.5G. The sphere is far smaller than the wavelength, and a value for a range is a mean over photon energy. The dip is the lowest clear local minimum from 390 to 750 nm, and its place is only rough.", "The lowest plasmon is taken as the first energy at which ε₁ rises through zero with an ε₂ under 2, or under 5 if that zero is sharp. The strongest peak of energy loss can lie far higher. Over 8 eV ε₁ often grazes zero, so the plasmon can be many eV wide, and another zero could have counted. Its energy hasn't been tested against measurement."], "structure": {"cell": {"a": 4.091, "c": 10.735}, "sites": [["Y", "2a", 0, 0, 0], ["Pd", "2c", 0, 0.5, 0.25], ["Zn", "2d", 0, 0.5, 0.75], ["Ge", "4e", 0, 0, 0.387]], "relaxed_in": "r²SCAN", "starting_structure": "a calculated one from the Alexandria database"}, "values": {"unscreened_plasma_energy_of_free_electrons_eV": 4.33, "least_unscreened_plasma_energy_over_polarisations_eV": 3.88, "polarisation_of_plasmon_and_onset": "across c", "lowest_plasmon_eV": 15.44, "interband_onset_eV": 0.48, "reflectance_percent": {"450 nm": 50, "550 nm": 47, "633 nm": 51, "650 nm": 51}, "permittivity_at_633_nm": {"ε1": -0.1, "ε2": 17}, "dip_in_reflectance": {"wavelength_nm": 520, "reflectance_percent": 44}, "interband_ε2": {"0.5 eV": 1.4, "0.75 eV": 10, "1 eV": 46, "1.25 eV": 36, "1.5 eV": 28, "2 eV": 17, "3 eV": 14, "5 eV": 9.6}, "plasmonic_quality_−ε1/ε2_at_633_nm": 0.01, "colour_CIELAB": {"L*": 75, "a*": 5, "b*": -1, "C*": 5}, "sunlight_absorbed_by_an_opaque_piece_percent": 45, "daylight_through_a_10_nm_film_percent": 29, "width_of_hyperbolic_range_eV": 0.05, "absorption_of_a_small_sphere_in_water_um2_per_um3": {"400 to 700 nm": 15, "700 to 1350 nm": 4.9}, "mean_interband_ε2_from_800_to_2500_nm": 27}, "ground_state": {"method": "r²SCAN", "program": "dft", "energy_above_hull_meV_per_atom": 0, "magnetic_order": "none"}, "notes_on_the_results": {"notes": ["The free electrons' plasma energy is 4.33 eV (4.5 across c and 3.9 along c). The plasmon is given for light polarised across c, where the crystal conducts best. That polarisation's ε₁ first rises through zero at 0.72 eV, but with an ε₂ of 12 that is too damped to count as a plasmon. The lowest zero that is sharp, or has little loss, is the plasmon at 15.44 eV.", "Up to 8 eV, the mean ε₂ of the transitions between bands has a local peak of 53 at 1.1 eV. For light polarised across c, the ε₂ of the transitions between bands first reaches 1 at 0.48 eV. A clear window, in which it stays under 1 just above the plasmon, is looked for only where the plasmon lies under 5 eV.", "At 633 nm, by axis, ε is 3.1 + 15i across c and −6.5 + 21i along c. Depending on the polarisation, it reflects 46% across c and 61% along c, a contrast of 15 points.", "The absorption of a small sphere of it in water has no strong, clear peak between 0.5 and 5 eV, but rises to 51 μm² per μm³ by 5 eV. The sphere's plasmon needs ε₁ near −3.5 and a small ε₂.", "From 0.59 eV to 0.64 eV the crystal is hyperbolic: ε₁ is negative for one polarisation and positive for another, and in both larger in size than ε₂. The loss matters least at 0.62 eV, where ε is −16 + 12i across c and 18 + 13i along c. Its lower end is set by the positive ε₁, and just beyond it ε is 11 + 12i along c. Its upper end is set by the negative ε₁, and just beyond it ε is −11 + 12i across c."]}, "run_times": {"this_property": ["r²SCAN single point with independent-particle optics (5 atoms, 800 k-points, 37 empty bands, k·p interpolation between the k-points): 7.5 min on 4 vCPUs (AMD EPYC)."]}}